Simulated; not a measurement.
{"formula": "CeSb", "space_group": "Fm-3m", "property": "orbital make-up of the electronic states", "method": {"name": "r²SCAN+rVV10, with Löwdin's projections of the states", "program": "our DFT code", "known_error": "In our tests on 61 crystals, our DFT code and VASP agreed within 0.05 eV on a centre and 1 point on a share nine times in ten, but another choice of orbitals often changes a share by 10 to 60% of itself, and typically moves a centre by 0.1 eV, or by 0.3 for an early metal's d and 0.7 for a metal's p."}, "notes": ["Our DFT code projects the states on free atoms' orbitals, made orthogonal by Löwdin's method, and our own script averages over energy, so counts and shares are approximate.", "A shell's centre is the mean energy of the middle 80% of its filled states, over all its element's atoms, and its marks are the means around their 10% and 90% points. Its count includes its share of the bonds, so a formally empty shell has one too.", "Energies are from the Fermi level, and states are counted down to −12 eV, or −17 for Ce 5d, Sb 5s and Sb 5p. A shell may have gaps between its marks, so its centre is a mean and needn't be a level. Weight in a distant band can pull a mark far out, and the centre too.", "Densities of states are of both spins, and are converged to about 5%, except beside narrow peaks and in dips. Those at the Fermi level are averaged over about 0.1 eV, so beside a steep edge they take in its tail.", "Most metals' empty p shells aren't projected on, so their neighbours' counts and shares take in part of that weight.", "The d shell of Ce is wide enough to take in part of the neighbours' states, so its weight in the filled states and at the Fermi level can be too high.", "These states are calculated without spin–orbit coupling, which would split Ce 4f and Sb 5p.", "The remaining notes are on the crystal's structure and ground state.", "r²SCAN leaves the 4f electron of trivalent Ce at the Fermi level, which can make an insulator a metal. A partly filled 4f shell has several states in r²SCAN, and a calculation can end in one that is up to 0.1 eV per atom above the lowest.", "r²SCAN+rVV10 can give a metal moments that are too large, or that the real one lacks, and can choose the wrong order."], "caution": "The crystal's structure or ground state is in some doubt; see the notes after the results.", "structure": {"cell": {"a": 6.451}, "sites": [["Ce", "4a", 0, 0, 0], ["Sb", "4b", 0.5, 0.5, 0.5]], "relaxed_in": "r²SCAN+rVV10", "starting_structure": "a calculated one from the Materials Project"}, "values": {"filled_shells": {"Ce 5d": {"electrons_per_atom": 1.9, "centre_eV": null, "lower_mark_eV": null, "upper_mark_eV": -1.0}, "Ce 4f": {"electrons_per_atom": 1.2, "centre_eV": -0.12, "lower_mark_eV": -1.1, "upper_mark_eV": 0.0}, "Sb 5s": {"electrons_per_atom": 1.5, "centre_eV": -8.57, "lower_mark_eV": -8.9, "upper_mark_eV": -8.2}, "Sb 5p": {"electrons_per_atom": 3.7, "centre_eV": -1.75, "lower_mark_eV": -2.8, "upper_mark_eV": -0.9}}, "states_at_the_fermi_level_per_eV_per_atom": null, "mean_states_per_eV_per_atom_in_ranges_from_the_fermi_level": {"−1.5 to 0 eV": 1.0, "−0.3 to 0 eV": 1.68, "0 to 0.3 eV": 0.11, "0 to 1.5 eV": 1.37}, "shares_at_the_fermi_level_percent": {"Ce 4f": 97, "Ce 5d": 2, "Sb 5p": 1}, "states_at_the_fermi_level_per_eV_per_atom_of_its_element": null}, "ground_state": {"method": "r²SCAN+rVV10", "program": "our DFT code", "energy_above_hull_meV_per_atom": 0, "magnetic_order": "antiferromagnetic", "kind_of_order_is_decided_in_this_method": false}, "notes_on_the_results": {"notes": ["Part of Ce 5d lies far down, among the s bands, which pull its lower mark down to −7.2 eV, and can pull its centre too, which comes out at −2.16 eV, so neither is given as a value.", "No value is given for the states at the Fermi level, since the states vary too steeply with energy there for an average to describe them.", "Within 1.5 eV of the Fermi level the density of states, per eV and atom and averaged over about 0.1 eV, is highest (5.01) at +1.00 eV. It stays above half of that from +0.83 to +1.13 eV. Within 1.5 eV of the Fermi level it is lowest (0.085) at −0.30 eV.", "The remaining notes are on the crystal's structure and ground state.", "The magnetic order is undecided, since the lowest states are too close to rank with confidence."]}, "run_times": {"this_property": ["Our DFT code, r²SCAN+rVV10 single point with density of states (4 atoms, 9×9×9 k-mesh, 17×17×17 k-mesh for the density of states, spin-polarised): 21 s on 16 vCPUs (AMD EPYC)."]}}